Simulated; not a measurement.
{"formula": "Tl2PbSiTe4", "space_group": "I-42m", "property": "band gap", "method": {"name": "HSE06, without phonons or spin–orbit coupling, but for the values that name the coupling", "program": "dft", "known_error": "In our tests on 56 compounds of Tl, Pb or Bi, HSE06 without spin–orbit coupling missed the measured gap by 0.5 eV on average, and was usually too wide."}, "notes": ["HSE06's band edges were sought on its k-mesh, at points where the ground state's bands lie at or near their edges, and where its own levels pointed to a narrower gap. So a place that symmetry doesn't fix is usually taken from those bands, and is only rough.", "The change that spin–orbit coupling makes to the gap is from HSE06 made self-consistent with it.", "The gap with the coupling is the one to compare with measurement.", "In our tests on 16 gaps under 4 eV, HSE06 with the coupling was 0.2 eV narrower than measured on average, and it can be 1 eV narrower in an ionic crystal.", "Coordinates of k are in the reciprocal axes of the conventional cell.", "The remaining notes are on the crystal's structure and ground state.", "The ground state's two gaps alone don't show whether spin–orbit coupling has inverted the bands."], "caution": "Some of these results are doubtful; see the notes after them.", "structure": {"cell": {"a": 8.335, "c": 7.618}, "sites": [["Tl", "4c", 0, 0.5, 0], ["Pb", "2a", 0, 0, 0], ["Si", "2b", 0, 0, 0.5], ["Te", "8i", 0.1762, 0.1762, 0.3067]], "relaxed_in": "r²SCAN+rVV10", "starting_structure": "a calculated one, made by putting other elements into a structure from the Materials Project or the Crystallography Open Database and relaxing it with the learned potential PET-OMat"}, "values": {"band_gap_eV": 1.05, "gap_type": "indirect", "valence_top_at": "near k = (0, 0, 0.18)", "conduction_bottom_at": "near k = (0, 0, 0.75)", "least_direct_gap_eV": 1.18, "least_direct_gap_at": "near k = (0, 0, 0.79)", "band_gap_with_spin_orbit_eV": 0.53, "least_direct_gap_with_spin_orbit_eV": 0.67}, "ground_state": {"method": "r²SCAN+rVV10", "program": "dft", "energy_above_hull_meV_per_atom": 23, "band_gap_eV": 0.83, "band_gap_with_spin_orbit_eV": 0.36, "magnetic_order": "none"}, "notes_on_the_results": {"notes": ["In so narrow a gap the coupling may have inverted the bands, which this calculation doesn't check."]}, "run_times": {"this_property": ["HSE06 single point with band energies, 2 runs (8 atoms): 11 s (45 k-points, bands at 5 k-points) and 25 s (4×4×4 k-mesh, bands at 4 k-points) on 16 vCPUs.", "HSE06+SOC single point with band energies (8 atoms, 45 k-points, bands at 2 k-points): 87 s on 32 vCPUs (Intel Xeon).", "Together these used 56 vCPU-minutes."]}}